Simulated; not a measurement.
{"material": "amorphous Nb₂O₅ on monolayer WSe₂", "family": "amorphous insulators on monolayer channels", "design": {"channel": "WSe2", "host": "Nb", "guest": null, "share": 0.5, "nitrogen": 0}, "what": "one periodic stack of amorphous Nb₂O₅ and monolayer WSe₂, with two interfaces", "formula": "Nb34W12H8O89Se24", "method": "A stack is periodic, with one perfect trigonal prismatic sheet of 12 formula units between the two faces of a film of the insulator. The film was melted and quenched alone by the learned potential PET-MAD, with every mass set to 25 u, and four hydrogens on each face, which extra anions balance (two H₂O in an oxide). Restraints kept it within 21 Å, the anions apart, and each hydrogen on an anion near its face. That potential, with D3's dispersion, laid the sheet on the film and set the stack's height. Then r²SCAN+rVV10 relaxed its atoms for up to about eight steps at Γ, and r²SCAN at one other k-point lined up the sheet and the film's middle by the potentials at their atoms. The insulator's edges are medians over 6 cells of the glass alone, which PET-MAD quenched and r²SCAN relaxed. They are from PBE0 with 1/ε∞ of exact exchange, in one snapshot of PET-MAD's zero-point and 300 K vibrations. The sheet is cut from the 2H crystal, as r²SCAN+rVV10 relaxes that. Its edges are the free sheet's in HSE06, each moved as spin–orbit coupling moves r²SCAN's. The code is our DFT code, but for the crystal, the spin–orbit shifts and the glass's ε∞, which are VASP's.", "check_against_measurements": {"summary": "This method failed its check, against 20 barriers for holes by photoemission on MoS₂ and WS₂ of one or more layers. A change of insulator was 1.31 eV off (root mean square), where 0.5 was allowed and predicting no change gives 1.28. The values were 1.0 eV off, and the worst, one each of TiO₂ and ZnO, 2.5 eV. Three changes of channel on silica were 0.95 eV off, against 0.57. Six conduction edges by internal photoemission were from 0.4 eV too low to 1.4 eV too high. These figures are from before hydrogen was tethered to the anions in the melt. The channel's gap, which the barrier for electrons subtracts, is unchecked, as are the density, the permittivity and the bonds.", "properties": {}}, "caveats": ["The barriers rest on the dipoles of the film's faces, which the potential and the assumed amount of hydrogen set, and the standard errors leave that out. The potential feels no long-range field, and nothing keeps a film unpolarised. So a stack's barriers are for the film's middle, between faces whose own can differ by 2 eV. An insulator that is grown on a sheet may meet it quite differently, and its screening of the sheet's gap isn't included.", "A stack has a gap if r²SCAN gives it over 0.3 eV at its one k-point. The others are averaged in, and the mean is unsound if they are the majority.", "By our own rule, a cell is partly crystallised if its cations' strongest Bragg peak is over half a perfect crystal's. Glassy ones have 0.15 to 0.4 of it, and some lie between.", "The hybrid's gaps of these glasses can miss those of real films by about 2 eV either way. Silica's is 9.9 eV against a measured 8.9 (Afanas'ev and Stesmans, 2000).", "The quick quench leaves defects in some films, such as molecules of water, or silicon with under four anions."], "this_stack": {"electron_barrier_ev": -1.042, "hole_barrier_ev": 4.547, "r2scan_gap_at_one_k_point_ev": 0.334}, "mean_of_all_stacks": {"electron_barrier_ev": -0.594, "hole_barrier_ev": 4.099, "percent_with_a_gap": 100.0}, "partly_crystallised": false, "strongest_bragg_peak_of_the_cations": 0.258, "closest_pair_across_without_hydrogen": {"atoms": "Se–O", "angstrom": 2.99}, "hydrogens_on_no_anion": 0, "oxygens_with_two_or_more_hydrogens": 1, "quench_ps": 14.1, "structure_from_learned_potential": {"lattice_angstrom": [[11.424, 0.0, 0.0], [-5.712, 9.894, 0.0], [0.0, 0.0, 24.451]], "sites_fractional": [["W", 0.169, 0.6674, 0.0738], ["Se", 0.8375, 0.3341, 0.0059], ["Se", 0.8348, 0.3337, 0.1417], ["W", 0.3358, 0.0002, 0.073], ["Se", 0.0033, 0.6675, 0.0055], ["Se", 0.0021, 0.6675, 0.1416], ["W", 0.1689, 0.1669, 0.0733], ["Se", 0.8361, 0.8334, 0.0054], ["Se", 0.8358, 0.8336, 0.1414], ["W", 0.3351, 0.4994, 0.0738], ["Se", 0.0026, 0.1676, 0.0053], ["Se", 0.0027, 0.1662, 0.1418], ["W", 0.5027, 0.8337, 0.0729], ["Se", 0.168, 0.4995, 0.0064], ["Se", 0.1697, 0.5008, 0.1421], ["W", 0.5019, 0.3333, 0.073], ["Se", 0.1692, 0.0005, 0.0052], ["Se", 0.1697, 0.0007, 0.1413], ["W", 0.6694, 0.667, 0.0734], ["Se", 0.3354, 0.3337, 0.0051], ["Se", 0.3358, 0.3332, 0.1413], ["W", 0.8364, 0.0004, 0.0733], ["Se", 0.5018, 0.6654, 0.0059], ["Se", 0.5025, 0.6675, 0.1409], ["W", 0.6696, 0.1673, 0.0731], ["Se", 0.3358, 0.8327, 0.0054], ["Se", 0.3366, 0.8346, 0.1411], ["W", 0.8362, 0.5008, 0.0734], ["Se", 0.503, 0.1668, 0.0051], ["Se", 0.5024, 0.1672, 0.1408], ["W", 0.0027, 0.834, 0.0733], ["Se", 0.6696, 0.5004, 0.0053], ["Se", 0.6681, 0.5, 0.1412], ["W", 0.0025, 0.3332, 0.0743], ["Se", 0.6696, 0.0004, 0.0052], ["Se", 0.6694, 0.0007, 0.1408], ["O", 0.7142, 0.0836, 0.5847], ["Nb", 0.3881, 0.3124, 0.5094], ["O", 0.9631, 0.7627, 0.6051], ["Nb", 0.6036, 0.6424, 0.5129], ["O", 0.7559, 0.644, 0.7886], ["O", 0.1991, 0.7307, 0.5639], ["O", 0.2888, 0.6293, 0.4664], ["O", 0.2347, 0.5425, 0.5844], ["O", 0.4499, 0.15, 0.655], ["Nb", 0.3612, 0.4661, 0.6046], ["O", 0.4614, 0.1006, 0.8608], ["Nb", 0.2993, 0.7054, 0.6306], ["O", 0.2318, 0.3829, 0.6702], ["Nb", 0.5706, 0.3283, 0.6506], ["O", 0.7095, 0.314, 0.8923], ["Nb", 0.9183, 0.842, 0.536], ["O", 0.4375, 0.3421, 0.5934], ["O", 0.0669, 0.9468, 0.7], ["O", 0.239, 0.9933, 0.6128], ["O", 0.6128, 0.878, 0.7944], ["O", 0.2312, 0.2764, 0.4639], ["O", 0.7371, 0.841, 0.5253], ["O", 0.097, 0.2284, 0.7713], ["Nb", 0.5801, 0.9184, 0.5438], ["Nb", 0.13, 0.5764, 0.5132], ["O", 0.5119, 0.8134, 0.9018], ["O", 0.7858, 0.6613, 0.5226], ["O", 0.2648, 0.5882, 0.7783], ["O", 0.4341, 0.0486, 0.7466], ["O", 0.5607, 0.4455, 0.4933], ["O", 0.9343, 0.8339, 0.4456], ["Nb", 0.8208, 0.2538, 0.7165], ["O", 0.9095, 0.9331, 0.7877], ["O", 0.8016, 0.4105, 0.7907], ["O", 0.7453, 0.6176, 0.668], ["O", 0.4228, 0.6351, 0.6501], ["O", 0.5719, 0.5933, 0.5952], ["O", 0.4818, 0.0477, 0.2712], ["Nb", 0.8194, 0.2995, 0.5685], ["Nb", 0.4264, 0.0792, 0.4425], ["O", 0.4603, 0.518, 0.2488], ["O", 0.8096, 0.8528, 0.6863], ["O", 0.5846, 0.6756, 0.7364], ["O", 0.543, 0.6552, 0.4416], ["Nb", 0.8854, 0.5867, 0.8022], ["Nb", 0.633, 0.7037, 0.6609], ["O", 0.905, 0.1338, 0.6937], ["Nb", 0.2872, 0.9636, 0.8373], ["O", 0.4278, 0.7595, 0.3623], ["Nb", 0.8297, 0.0328, 0.6308], ["O", 0.5472, 0.3644, 0.8099], ["O", 0.2026, 0.8559, 0.8915], ["O", 0.4912, 0.7368, 0.5363], ["O", 0.6583, 0.9806, 0.4706], ["O", 0.3432, 0.2243, 0.3109], ["O", 0.3575, 0.8292, 0.8111], ["O", 0.4061, 0.8068, 0.7109], ["O", 0.3729, 0.4469, 0.3745], ["O", 0.1855, 0.0619, 0.8311], ["O", 0.268, 0.1496, 0.7265], ["O", 0.1591, 0.0273, 0.4003], ["O", 0.2739, 0.5769, 0.8888], ["O", 0.5308, 0.6258, 0.8319], ["O", 0.0528, 0.6432, 0.4669], ["O", 0.9802, 0.6667, 0.7294], ["O", 0.9691, 0.4688, 0.556], ["O", 0.2778, 0.8929, 0.4605], ["Nb", 0.2809, 0.0114, 0.6906], ["O", 0.6636, 0.0545, 0.6909], ["O", 0.611, 0.184, 0.4314], ["O", 0.8711, 0.3194, 0.6482], ["Nb", 0.051, 0.339, 0.4005], ["O", 0.6845, 0.3143, 0.7019], ["O", 0.3915, 0.4911, 0.5267], ["Nb", 0.3759, 0.6092, 0.4054], ["Nb", 0.984, 0.0137, 0.4115], ["O", 0.4752, 0.0036, 0.5151], ["Nb", 0.2933, 0.2538, 0.3737], ["Nb", 0.6236, 0.2503, 0.8313], ["O", 0.3321, 0.4133, 0.7763], ["O", 0.1706, 0.5797, 0.6896], ["O", 0.1038, 0.8787, 0.5226], ["O", 0.5209, 0.8447, 0.2631], ["Nb", 0.422, 0.7106, 0.8473], ["Nb", 0.5058, 0.9398, 0.326], ["O", 0.6897, 0.1507, 0.7875], ["O", 0.0834, 0.6458, 0.8168], ["O", 0.0911, 0.7599, 0.3633], ["O", 0.8838, 0.3042, 0.3812], ["Nb", 0.0969, 0.8182, 0.428], ["O", 0.9913, 0.369, 0.7486], ["Nb", 0.7482, 0.1379, 0.4291], ["O", 0.4199, 0.8853, 0.6008], ["O", 0.6497, 0.8623, 0.6222], ["Nb", 0.542, 0.9681, 0.7451], ["O", 0.1018, 0.2178, 0.3653], ["O", 0.6815, 0.338, 0.5892], ["Nb", 0.2096, 0.719, 0.7473], ["O", 0.0123, 0.0405, 0.5032], ["Nb", 0.1786, 0.4184, 0.7359], ["O", 0.7984, 0.2518, 0.4955], ["O", 0.0776, 0.3855, 0.4806], ["O", 0.9513, 0.2076, 0.5756], ["O", 0.5093, 0.4313, 0.6974], ["O", 0.3495, 0.1225, 0.5165], ["O", 0.2129, 0.8061, 0.6743], ["O", 0.6719, 0.0421, 0.3583], ["O", 0.8741, 0.9452, 0.3581], ["Nb", 0.9274, 0.7634, 0.6761], ["Nb", 0.73, 0.8033, 0.8013], ["Nb", 0.5116, 0.4868, 0.7723], ["O", 0.4163, 0.2387, 0.4262], ["O", 0.8739, 0.5886, 0.8798], ["O", 0.9312, 0.1484, 0.4422], ["Nb", 0.0984, 0.0715, 0.7677], ["O", 0.9302, 0.9677, 0.5978], ["Nb", 0.0698, 0.22, 0.5196], ["O", 0.7548, 0.8333, 0.8765], ["O", 0.1806, 0.5032, 0.3757], ["O", 0.4067, 0.998, 0.3731], ["O", 0.214, 0.2798, 0.5671], ["Nb", 0.2853, 0.9358, 0.5497], ["O", 0.1976, 0.8859, 0.7653], ["H", 0.4726, 0.5986, 0.2666], ["H", 0.4457, 0.1051, 0.2822], ["H", 0.519, 0.8776, 0.2271], ["H", 0.4277, 0.4485, 0.2765], ["H", 0.1198, 0.6839, 0.8529], ["H", 0.203, 0.5033, 0.8686], ["H", 0.8204, 0.499, 0.8966], ["H", 0.6773, 0.8214, 0.8982]]}, "structure_after_r2scan": {"lattice_angstrom": [[11.424, 0.0, 0.0], [-5.712, 9.894, 0.0], [0.0, 0.0, 24.451]], "sites_fractional": [["W", 0.2095, 0.6682, 0.0792], ["Se", 0.8776, 0.3362, 0.0103], ["Se", 0.8762, 0.3355, 0.1471], ["W", 0.3765, 0.0023, 0.0794], ["Se", 0.0439, 0.6686, 0.0104], ["Se", 0.043, 0.6686, 0.1473], ["W", 0.2104, 0.1692, 0.0791], ["Se", 0.8781, 0.8355, 0.0099], ["Se", 0.8771, 0.8357, 0.147], ["W", 0.3769, 0.5018, 0.0793], ["Se", 0.0443, 0.1695, 0.0104], ["Se", 0.0431, 0.1681, 0.1472], ["W", 0.5426, 0.8358, 0.0779], ["Se", 0.21, 0.5014, 0.0114], ["Se", 0.2102, 0.5016, 0.1477], ["W", 0.5431, 0.3352, 0.0789], ["Se", 0.2106, 0.0029, 0.0108], ["Se", 0.2098, 0.0022, 0.1476], ["W", 0.7112, 0.6697, 0.0784], ["Se", 0.3767, 0.3355, 0.0106], ["Se", 0.3771, 0.3355, 0.1476], ["W", 0.8777, 0.0018, 0.0781], ["Se", 0.5431, 0.6681, 0.0104], ["Se", 0.5448, 0.6707, 0.1461], ["W", 0.7098, 0.1698, 0.0783], ["Se", 0.3742, 0.8355, 0.0109], ["Se", 0.3766, 0.835, 0.1472], ["W", 0.8769, 0.5024, 0.0787], ["Se", 0.5417, 0.1678, 0.0105], ["Se", 0.544, 0.1694, 0.1473], ["W", 0.0437, 0.8354, 0.0788], ["Se", 0.7097, 0.5019, 0.0105], ["Se", 0.7101, 0.5027, 0.147], ["W", 0.0431, 0.3351, 0.0792], ["Se", 0.7103, 0.0027, 0.0099], ["Se", 0.711, 0.0029, 0.1456], ["O", 0.6894, 0.0508, 0.5799], ["Nb", 0.381, 0.3192, 0.5073], ["O", 0.9605, 0.7643, 0.5972], ["Nb", 0.5929, 0.6489, 0.5127], ["O", 0.7481, 0.6428, 0.7978], ["O", 0.1923, 0.7368, 0.5578], ["O", 0.2765, 0.6335, 0.4632], ["O", 0.2215, 0.5459, 0.5797], ["O", 0.446, 0.1799, 0.6587], ["Nb", 0.3507, 0.4843, 0.6024], ["O", 0.425, 0.1004, 0.8597], ["Nb", 0.2821, 0.7131, 0.6279], ["O", 0.2189, 0.3847, 0.6646], ["Nb", 0.5673, 0.3489, 0.6419], ["O", 0.6772, 0.3074, 0.8958], ["Nb", 0.9178, 0.8527, 0.5342], ["O", 0.4402, 0.3609, 0.5908], ["O", 0.0579, 0.9322, 0.6952], ["O", 0.2325, 0.011, 0.6109], ["O", 0.5835, 0.8652, 0.7983], ["O", 0.2229, 0.2791, 0.4613], ["O", 0.726, 0.8545, 0.5141], ["O", 0.0858, 0.2391, 0.769], ["Nb", 0.5993, 0.9305, 0.5208], ["Nb", 0.1169, 0.5784, 0.5101], ["O", 0.4924, 0.8091, 0.9058], ["O", 0.774, 0.6729, 0.5226], ["O", 0.2369, 0.5785, 0.775], ["O", 0.4209, 0.0501, 0.742], ["O", 0.5528, 0.4572, 0.4897], ["O", 0.9272, 0.8395, 0.4428], ["Nb", 0.7774, 0.2501, 0.7227], ["O", 0.8774, 0.9408, 0.7884], ["O", 0.7814, 0.397, 0.7951], ["O", 0.753, 0.5841, 0.6521], ["O", 0.4034, 0.6435, 0.6473], ["O", 0.5636, 0.6088, 0.5937], ["O", 0.4117, 0.9905, 0.2686], ["Nb", 0.8112, 0.282, 0.5672], ["Nb", 0.4335, 0.0885, 0.4411], ["O", 0.4496, 0.5392, 0.2588], ["O", 0.8231, 0.7928, 0.6989], ["O", 0.5845, 0.6818, 0.7397], ["O", 0.5319, 0.6665, 0.4414], ["Nb", 0.8685, 0.5746, 0.8087], ["Nb", 0.6498, 0.6782, 0.6666], ["O", 0.9283, 0.0809, 0.6943], ["Nb", 0.2519, 0.9623, 0.8337], ["O", 0.4206, 0.7636, 0.358], ["Nb", 0.8184, 0.0344, 0.6343], ["O", 0.529, 0.3652, 0.8078], ["O", 0.1658, 0.8562, 0.8868], ["O", 0.483, 0.7583, 0.5387], ["O", 0.6402, 0.973, 0.4441], ["O", 0.3391, 0.2212, 0.3121], ["O", 0.3425, 0.8327, 0.8114], ["O", 0.3748, 0.8059, 0.7087], ["O", 0.3629, 0.4488, 0.3766], ["O", 0.1398, 0.0401, 0.8153], ["O", 0.2407, 0.1483, 0.718], ["O", 0.1476, 0.0336, 0.3972], ["O", 0.2392, 0.5915, 0.8875], ["O", 0.4994, 0.6138, 0.8327], ["O", 0.0422, 0.6501, 0.4655], ["O", 0.9691, 0.6362, 0.7339], ["O", 0.9565, 0.4566, 0.5549], ["O", 0.273, 0.911, 0.4607], ["Nb", 0.2655, 0.0142, 0.6878], ["O", 0.6627, 0.0417, 0.7017], ["O", 0.6204, 0.209, 0.4288], ["O", 0.8242, 0.2335, 0.6482], ["Nb", 0.0491, 0.3461, 0.3957], ["O", 0.6929, 0.3384, 0.6986], ["O", 0.3839, 0.5018, 0.5239], ["Nb", 0.3683, 0.6144, 0.403], ["Nb", 0.9705, 0.0187, 0.4091], ["O", 0.4762, 0.0075, 0.5107], ["Nb", 0.2848, 0.2535, 0.3727], ["Nb", 0.592, 0.2457, 0.8351], ["O", 0.3178, 0.4138, 0.7655], ["O", 0.1514, 0.5762, 0.6839], ["O", 0.1018, 0.8952, 0.5207], ["O", 0.5625, 0.8676, 0.2639], ["Nb", 0.4031, 0.7157, 0.8506], ["Nb", 0.4994, 0.9352, 0.3189], ["O", 0.6572, 0.1445, 0.7892], ["O", 0.0685, 0.6405, 0.819], ["O", 0.0964, 0.7751, 0.3621], ["O", 0.8838, 0.3183, 0.3754], ["Nb", 0.0932, 0.8306, 0.4263], ["O", 0.9633, 0.3584, 0.738], ["Nb", 0.743, 0.1502, 0.4147], ["O", 0.383, 0.9016, 0.6083], ["O", 0.6749, 0.8518, 0.6449], ["Nb", 0.5138, 0.953, 0.748], ["O", 0.094, 0.2207, 0.3619], ["O", 0.6723, 0.3214, 0.5877], ["Nb", 0.1783, 0.7056, 0.7459], ["O", 0.0005, 0.0467, 0.4993], ["Nb", 0.1575, 0.417, 0.7296], ["O", 0.7782, 0.2227, 0.4971], ["O", 0.0695, 0.3894, 0.4761], ["O", 0.9442, 0.2035, 0.5728], ["O", 0.5198, 0.4668, 0.6927], ["O", 0.3617, 0.14, 0.5199], ["O", 0.1636, 0.7885, 0.6689], ["O", 0.6675, 0.0743, 0.3444], ["O", 0.8532, 0.9506, 0.3581], ["Nb", 0.9455, 0.7401, 0.6703], ["Nb", 0.7136, 0.7989, 0.806], ["Nb", 0.4944, 0.4927, 0.7738], ["O", 0.4062, 0.2393, 0.427], ["O", 0.8653, 0.5707, 0.8851], ["O", 0.9204, 0.156, 0.4375], ["Nb", 0.0568, 0.0708, 0.7523], ["O", 0.9053, 0.9594, 0.5937], ["Nb", 0.0654, 0.2279, 0.5161], ["O", 0.732, 0.8199, 0.8809], ["O", 0.174, 0.5112, 0.3718], ["O", 0.4193, 0.0077, 0.3751], ["O", 0.2112, 0.2851, 0.5632], ["Nb", 0.2867, 0.9493, 0.5494], ["O", 0.1878, 0.8781, 0.7594], ["H", 0.5062, 0.6315, 0.2704], ["H", 0.3743, 0.046, 0.2809], ["H", 0.6019, 0.8787, 0.2279], ["H", 0.4562, 0.4838, 0.287], ["H", 0.1087, 0.6586, 0.8555], ["H", 0.173, 0.5081, 0.8703], ["H", 0.807, 0.4835, 0.9034], ["H", 0.664, 0.7995, 0.9092]]}, "definitions": "The barrier for holes is the channel's valence edge less the insulator's, and that for electrons is the insulator's conduction edge less the channel's. By our own rule, the glass's valence edge passes over one filled level for every 20 anions, which in oxides usually puts it 0.2 to 0.7 eV under the highest, and with nitrogen can put it further. Its conduction edge passes over up to as many empty levels that are spread over fewer than ten atoms.", "run_times": ["r²SCAN and HSE06 on the channel in our DFT code, 2 runs (3 to 12 atoms): 24 to 45 s each on 16 vCPUs (AMD EPYC, Intel Xeon).", "melt, quench and vibrations of the glass with PET-MAD, 6 runs (98 atoms): 1,696 to 1,790 s each on 4 vCPUs (Intel Xeon).", "r²SCAN relaxation of the glass in our DFT code, 6 runs (98 atoms): 217 to 749 s each on 16 vCPUs (AMD EPYC, Intel Xeon).", "levels of the glass in our DFT code, once with HSE06 and twice with dielectric-dependent PBE0, 6 runs (98 atoms): 242 to 459 s each on 16 vCPUs (AMD EPYC).", "melt and quench of the film with PET-MAD, 16 runs (131 atoms): 1,383 to 2,954 s each on 4 vCPUs (AMD EPYC, Intel Xeon).", "relaxation of the sheet on the film with PET-MAD and D3, 16 runs (167 atoms): 386 to 960 s each on 4 vCPUs (AMD EPYC, Intel Xeon).", "r²SCAN+rVV10 relaxation of the stack in our DFT code, 16 runs (167 atoms): 91 to 175 s each on 16 vCPUs (AMD EPYC, Intel Xeon)."]}